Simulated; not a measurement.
{"formula": "Ba2BiVO6", "space_group": "Cmc2_1", "property": "lattice thermal conductivity", "of": {"temperature_K": 300}, "method": {"name": "the phonons' Boltzmann equation with three-phonon, four-phonon and isotope scattering, and wave-like tunnelling between branches, on forces from r²SCAN", "program": "The DFT code, phono3py 4.13 and FourPhonon 1.3, with our own scripts for the force constants", "known_error": "In our tests near 300 K, some in PBEsol, crystals that were too anharmonic for this method or had imaginary modes came out at 0.3 to 4 times the measured value."}, "notes": ["The crystal is taken as perfectly ordered, and any mixing of its elements on one kind of site, as in a solid solution, would usually lower the conductivity, and greatly if their masses differ widely.", "An element's sites are numbered in the order in which the structure lists them.", "Wavevectors q are in the reciprocal axes of the conventional cell. After ≡ comes the shortest equivalent one.", "The vibrations are calculated without spin–orbit coupling, which can shift them with such heavy atoms.", "The remaining notes are on the crystal's structure and ground state.", "With spin–orbit coupling a gap in r²SCAN is usually too narrow, so it needn't be nearer the real one than the gap without."], "caution": "Some of these results are doubtful; see the notes after them.", "structure": {"cell": {"a": 10.048, "b": 12.805, "c": 5.86}, "sites": [["Ba", "8b", 0.1977, 0.1117, 0], ["Bi", "4a", 0, 0.4232, 0.0227], ["V", "4a", 0, 0.1873, 0.4526], ["O", "4a", 0, 0.062, 0.3463], ["O", "4a", 0, 0.1909, 0.7442], ["O", "8b", 0.1338, 0.4943, 0.7621], ["O", "8b", 0.139, 0.2454, 0.3405]], "relaxed_in": "r²SCAN", "starting_structure": "a calculated one from the Open Quantum Materials Database"}, "values": {"conductivity_W_per_m_K": null}, "ground_state": {"method": "r²SCAN", "program": "dft", "energy_above_hull_meV_per_atom": 44, "magnetic_order": "none"}, "notes_on_the_results": {"notes": ["The conductivity isn't settled, since at 300 K the calculated widths of its phonons are on average 9.6% of their frequencies, and we trust this perturbation theory only up to 8%. Without four-phonon scattering, whose calculated rates are unsure once they are so high, the mean width would be 4.3%. The fitted force constants give no imaginary phonon.", "The solution itself came to 0.82 W/(m K), as a mean over directions. That and the figures below may be far off, and count as no values. In our tests, crystals that were too anharmonic mostly came out at 0.4 to 0.9 times their measured conductivities, but CuI at 4 times. The force constants were fitted to the forces in 70 randomly displaced supercells, with Born charges found by perturbation theory with r²SCAN.", "By direction, the solution came to 0.73 W/(m K) along a, 0.42 along b and 1.30 along c.", "The heat capacity is 1.79 MJ/(m³ K). In displacements as large as classical thermal motion's, the cubic forces are 16% of the harmonic ones. The strongest bonds set that figure, which says little of a loosely held atom. Over all the modes, most of which carry little heat, the phonons' widths are on average 9.6% of their frequencies, and would be 4.3% without four-phonon scattering. Four-phonon collisions make 31% of the scattering of those that carry the heat.", "Half of the heat is carried by phonons below 103 cm⁻¹, and nine tenths below 380, in a spectrum that reaches 864 and whose widest gap runs from 541 to 775. Half is carried by free paths of over 1.7 nm, in modes that hold 2.8% of the heat capacity. Half is carried by phonons that are faster than 1.8 km/s, and half by those that live longer than 0.72 ps. These medians follow whichever modes still carry the heat, so more scattering can raise them. Those figures are of the mean over directions. In the worst one, half of the heat is carried by modes that hold 0.34% of the heat capacity, and the carriers' velocities have a median component that way of 1.2 km/s, and their lifetimes a median of 2.9 ps. In the best, those are 2.0%, 2.2 km/s and 0.52 ps.", "By frequency, in steps of 50 cm⁻¹ from zero, the shares of the heat are 40, 9, 4, 4, 7, 16, 7, 4 and 5%, with 4% above 450. By branch, counted from the lowest at each wavevector, the first 6 carry 8, 19, 11, 2, 2 and 2%, and the other 54 together 56%.", "These are the 8 modes with the largest shares of the heat on this mesh of 270 wavevectors, each with its number of equivalent wavevectors, its frequency, speed and lifetime, and their joint share: branch 2 at q = (1/5, 0, 1/9), ×4, 20 cm⁻¹, 2.1 km/s, 18 ps, 3.7%; branch 3 at q = (0, 0, 1/9), ×2, 27 cm⁻¹, 4.0 km/s, 7.7 ps, 3.3%; branch 2 at q = (0, 0, 1/9), ×2, 11 cm⁻¹, 1.8 km/s, 35 ps, 3.0%; branch 2 at q = (1/5, 0, 0), ×2, 13 cm⁻¹, 2.0 km/s, 20 ps, 2.3%; branch 2 at q = (0, 1/3, 0), ×2, 15 cm⁻¹, 1.8 km/s, 14 ps, 1.7%; branch 3 at q = (1/5, 0, 0), ×2, 28 cm⁻¹, 4.0 km/s, 3.4 ps, 1.6%; branch 3 at q = (0, 1/3, 0), ×2, 24 cm⁻¹, 2.5 km/s, 5.7 ps, 1.5%; branch 3 at q = (0, 1/3, 1/9), ×4, 32 cm⁻¹, 2.7 km/s, 3.2 ps, 1.4%. The modes nearest Γ also stand for the longer waves that the mesh misses, so their shares, and those of the lowest frequencies, depend on the mesh. The four-phonon rates are sampled at random, so the lifetime and share of a mode that is scattered mostly that way can be far off.", "It would be 48% higher without four-phonon scattering, the same with one isotope of each element, and 1% lower by relaxation times, which treat every collision as resisting the flow. Tunnelling between modes gives 42% of it, or 0.35 W/(m K), which is left out of the shares of the heat above. Our own correction for the longest sound waves, which phono3py's mesh samples poorly, gives 6% of the conductivity. In grains of 100 nm, whose walls scatter every phonon, it is 0.78 W/(m K), or 95% as much. That includes 0.35 W/(m K) of tunnelling, which was calculated again with the walls' scattering added to the modes' widths. Of the heat in those grains, tunnelling aside, half is carried below 145 cm⁻¹ and nine tenths below 390, and the lowest three branches carry 34%. With tunnelling, the conductivity within such a grain is 0.70 W/(m K) along a, 0.41 along b and 1.23 along c. Tunnelling isn't calculated again for the mean values without four-phonon scattering and with one isotope of each element, but is held at 0.35 W/(m K).", "By the fitted force constants, the lowest optical mode at Γ is 55 cm⁻¹, with 59% of its kinetic energy on Ba and 30% on O (27% on O4); and the lowest mode of the waves that double the cell, at the zone-boundary point q = (1, 0, 0) ≡ (0, 1, 0), is 20 cm⁻¹, with 80% of its kinetic energy on Ba and 12% on O. Under 40 cm⁻¹ the fit can be off by tens of cm⁻¹, and can hide a weak instability. A mode can be low because its atoms are heavy, so these shares needn't show which atom is held most loosely.", "At 300 K its phonons are strongly damped. Heat then also shifts their frequencies, which is left out, and can change the value by a third or more.", "A separate calculation of its harmonic spectrum, by frozen waves, found no imaginary mode at its own wavevectors.", "The remaining notes are on the crystal's structure and ground state.", "Without spin–orbit coupling, a wide gap in r²SCAN of an oxide of Bi is typically within about 10% of the measured edge of absorption."]}, "run_times": {"this_property": ["Drawing of randomly displaced supercells: 2 s on 4 vCPUs (AMD EPYC).", "r²SCAN single point, 72 runs: from 8 s (60 atoms, 4 k-points) to 37 s (100 atoms, 2×2×2 k-mesh) on 16 vCPUs (AMD EPYC), summing to 21 min.", "r²SCAN single point, 2 runs (60 atoms, 3 k-points): 24 to 28 s each on 4 vCPUs (AMD EPYC).", "r²SCAN DFPT permittivity and Born charges with their ground state (20 atoms, 32 k-points, further k-points of its own for the field's response): 33 s on 16 vCPUs (AMD EPYC).", "phono3py and FourPhonon, phonon Boltzmann transport with three-phonon scattering and randomly sampled four-phonon processes, after a fit of force constants to given forces (20 atoms, 270 three-phonon q-points): 5.2 min on 16 vCPUs (AMD EPYC).", "Together these used 7.2 vCPU-hours."]}}